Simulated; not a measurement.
{"formula": "CuNiPtO4", "space_group": "Imma", "property": "band gap", "method": {"name": "HSE06, without phonons or spin–orbit coupling", "program": "dft", "known_error": "In our tests on 44 magnetic insulators of 3d metals, HSE06 missed the measured gap, mostly an edge of absorption, by 0.7 eV on average, and was usually too wide."}, "notes": ["The least direct gap is taken within one spin.", "HSE06's band edges were sought on its k-mesh, at points where the ground state's bands lie at or near their edges, and where its own levels pointed to a narrower gap. So a place that symmetry doesn't fix is usually taken from those bands, and is only rough.", "HSE06 can hold up moments and open a false gap in a compound that is really a metal, as many with one d electron or a mixed valence are.", "HSE06 with spin–orbit coupling isn't set up here for magnets.", "Spin–orbit coupling, which is left out, may change this gap.", "Coordinates of k are in the reciprocal axes of the conventional cell.", "The remaining notes are on the crystal's structure and ground state.", "r²SCAN binds monovalent Cu in oxides too weakly against divalent Cu and the metal, by about 0.1 eV for each Cu atom in our test against measurement. So it makes Cu₂O unstable against CuO and Cu, though the real one is stable.", "r²SCAN+U can choose the wrong magnetic order, or give one to a crystal that really has none."], "caution": "The crystal's structure or ground state is in some doubt; see the notes after the results.", "structure": {"cell": {"a": 5.821, "b": 6.013, "c": 8.703}, "sites": [["Cu", "4e", 0, 0.25, 0.6466], ["Ni", "4c", 0.25, 0.25, 0.25], ["Pt", "4a", 0, 0, 0], ["O", "8h", 0, 0.0182, 0.2308], ["O", "8i", 0.2327, 0.25, 0.0102]], "relaxed_in": "r²SCAN+U (U = 2.4 eV on Ni)", "starting_structure": "a calculated one from the Alexandria database"}, "values": {"band_gap_eV": 1.11, "gap_type": "indirect", "valence_top_at": "Γ", "conduction_bottom_at": "near k = (0.41, 0.59, 0)", "least_direct_gap_eV": 1.39, "least_direct_gap_at": "near k = (0, 0.47, 0.05)", "band_gap_with_spin_orbit_eV": null, "sizes_of_the_largest_moments_within_atomic_spheres_μB": {"Ni": 1.66, "Cu": 0.7}}, "ground_state": {"method": "r²SCAN+U", "program": "dft", "energy_above_hull_meV_per_atom": 26, "band_gap_eV": 0.0, "band_gap_with_spin_orbit_eV": 0.0, "magnetic_order": "ferrimagnetic"}, "notes_on_the_results": {"notes": ["Both edges belong to the majority spin.", "The structure was relaxed as a metal's, since r²SCAN+U leaves it no gap.", "The remaining notes are on the crystal's structure and ground state.", "The crystal comes out as a metal with its U, which suits insulators: a U favours moments, and an order of charges or orbitals that would open a gap can be missed."]}, "run_times": {"this_property": ["HSE06 single point with band energies, 5 runs (14 atoms, 5×5×5 k-mesh, spin-polarised): from 55 s to 64 s (both of those: bands at 11 k-points) on 16 vCPUs (AMD EPYC), summing to 5.0 min."]}}